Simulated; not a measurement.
{"formula": "TiAlB4", "space_group": "Immm", "property": "plasma frequency and Fermi velocity", "method": {"name": "r²SCAN", "program": "The DFT code and BoltzTraP2 26.3.1", "known_error": "In our tests on 28 metals, its plasma frequencies missed the measured ones by 13% in the median and were mostly too high, most of all in the magnets Fe and FeSn, at 1.7 and 2.6 times the measured."}, "notes": ["BoltzTraP2 interpolated the bands from 645 irreducible k-points. The sums over the Fermi surface are at 300 K, without spin–orbit coupling. The plasma frequency is Drude's, unscreened. All electrons are taken to have one mean free path λ, which isn't calculated. Correlations that make electrons heavier are left out."], "values": {"plasma_frequency_eV": 5.24, "rms_fermi_velocity_1e5_m_per_s": 6.61, "resistivity_times_mean_free_path_1e-16_ohm_m2": 12.4, "lowest_plasma_frequency_eV": 3.81, "highest_plasma_frequency_eV": 5.92, "resistivity_times_mean_free_path_along_best_axis_1e-16_ohm_m2": 10.2, "resistivity_times_mean_free_path_along_worst_axis_1e-16_ohm_m2": 19.9}, "structure": {"cell": {"a": 3.003, "b": 5.163, "c": 6.573}, "sites": [["Ti", "2a", 0, 0, 0], ["Al", "2c", 0.5, 0.5, 0], ["B", "8l", 0, 0.3337, 0.2509]], "relaxed_in": "r²SCAN", "starting_structure": "a calculated one from the Alexandria database"}, "ground_state": {"method": "r²SCAN", "program": "dft", "energy_above_hull_meV_per_atom": 56, "magnetic_order": "none"}, "notes_on_the_results": {"notes": ["The plasma frequency is 5.92 eV along c, 5.72 along b and 3.81 along a, with a root mean square of 5.24. On their own k-mesh, these sums have 0.20 states per eV and atom at the Fermi level.", "The resistivity times λ is 10.2 × 10⁻¹⁶ Ω m² along c, 10.8 along b and 19.9 along a, with a harmonic mean of 12.4."]}, "run_times": {"this_property": ["r²SCAN single point with band energies, 2 runs (6 atoms, 864 k-points): 9 s (bands at 244 k-points) and 11 s (bands at 320 k-points) on 4 vCPUs (AMD EPYC).", "r²SCAN single point with band energies (6 atoms, 864 k-points, bands at 645 k-points): 7 s on 16 vCPUs (AMD EPYC).", "BoltzTraP2, band interpolation and Boltzmann transport, 2 runs (6 atoms, 3 bands): 7 s (244 irreducible k-points) and 8 s (645 irreducible k-points) on 4 vCPUs (AMD EPYC).", "Together these used 4.2 vCPU-minutes."]}}